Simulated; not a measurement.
{"material": "amorphous Si₆₆Al₁₂P₁₂Y₁₀ oxide", "nominal_atomic_percent": {"Al": 4.07, "O": 66.1, "P": 4.07, "Si": 22.37, "Y": 3.39}, "how_its_cells_were_made": "The learned potential PET-MAD-S 1.6 cooled 6 melts of about 102 atoms (starting temperature 4100 to 4400 K) at 89 to 97 K/ps, with its pressure corrected to DFT's, to 45% of their starting temperature, and then to 300 K in a few ps. VASP, in r²SCAN+rVV10 without spin, then relaxed each glass's atoms and volume at 0 K. Springs kept the hot anions from pairing. So fast a quench leaves more disorder than a real glass has, and the composition may really crystallise or unmix.", "cell": "Number 6 of 6. One cell's values scatter about the glass's.", "atoms_in_the_cell": {"Al": 3, "O": 65, "P": 4, "Si": 23, "Y": 3}, "structure": {"method": "A learned potential's quench, last relaxed in r²SCAN+rVV10 by our DFT code.", "cubic_cell_side_angstrom": 11.293, "positions_angstrom": {"Al": [[3.71, 9.54, 7.08], [9.69, 1.66, 8.62], [1.26, 5.56, 7.34]], "O": [[7.11, 4.96, 9.31], [6.69, 8.27, 5.06], [11.2, 6.26, 3.61], [0.37, 1.29, 0.57], [8.81, 7.35, 7.92], [11.2, 7.82, 1.66], [7.85, 10.23, 6.14], [1.16, 10.16, 1.32], [3.4, 2.57, 1.44], [9.46, 0.87, 7.11], [8.96, 0.68, 4.48], [4.69, 6.94, 10.38], [3.85, 8.4, 8.36], [0.88, 1.78, 5.96], [6.55, 8.11, 9.05], [4.51, 8.1, 3.76], [2.83, 9.02, 5.6], [8.71, 9.55, 9.24], [8.68, 7.23, 10.52], [8.69, 4.58, 11.1], [4.67, 1.38, 8.8], [4.5, 6.46, 1.61], [3.16, 11.14, 7.22], [0.02, 1.59, 3.58], [2.64, 2.0, 3.92], [4.56, 4.27, 9.69], [7.74, 10.35, 0.2], [5.22, 0.03, 0.11], [7.14, 1.51, 6.23], [5.93, 10.75, 4.75], [1.01, 3.92, 4.22], [6.35, 3.65, 5.01], [11.02, 8.68, 7.3], [0.71, 3.94, 7.08], [3.72, 10.5, 3.42], [2.35, 5.78, 2.89], [6.77, 6.2, 0.62], [8.89, 3.23, 9.01], [4.4, 3.98, 3.42], [10.39, 10.26, 11.1], [0.17, 5.03, 1.28], [6.89, 2.83, 10.62], [11.06, 6.28, 7.92], [2.38, 7.73, 0.96], [5.49, 9.55, 6.8], [5.77, 8.69, 0.66], [9.02, 0.79, 9.91], [5.96, 3.6, 7.52], [2.53, 2.37, 7.68], [2.68, 5.24, 0.17], [11.05, 10.35, 4.52], [5.24, 6.16, 7.97], [1.86, 8.62, 3.31], [1.57, 6.14, 5.61], [2.37, 3.13, 10.23], [0.16, 1.91, 8.42], [2.38, 5.44, 8.69], [4.85, 5.97, 5.28], [5.09, 1.44, 3.18], [10.1, 11.14, 2.19], [6.4, 6.0, 3.53], [9.99, 7.11, 5.76], [6.27, 10.5, 2.33], [4.58, 1.88, 6.17], [9.17, 6.29, 1.71]], "P": [[1.04, 2.49, 7.34], [10.22, 7.37, 7.24], [7.89, 3.78, 10.02], [6.49, 9.69, 5.7]], "Si": [[5.22, 11.14, 3.33], [8.15, 8.06, 9.23], [8.95, 10.6, 10.45], [6.22, 10.25, 0.72], [5.5, 4.8, 4.28], [8.34, 6.11, 0.35], [5.04, 7.5, 8.9], [6.01, 2.63, 6.23], [8.41, 0.55, 5.99], [10.36, 0.25, 3.73], [10.77, 6.27, 2.0], [1.29, 8.63, 1.73], [2.94, 4.61, 9.93], [3.25, 9.08, 4.04], [1.15, 2.33, 4.43], [11.16, 11.12, 0.94], [5.62, 7.15, 4.42], [1.27, 5.51, 4.12], [3.87, 2.5, 2.98], [5.46, 7.13, 0.5], [5.66, 4.75, 8.57], [2.92, 6.27, 1.42], [3.78, 1.29, 7.5]], "Y": [[0.34, 8.48, 5.17], [1.28, 3.17, 0.78], [4.75, 2.0, 10.78]]}}, "density": {"method": "The volume that VASP's r²SCAN+rVV10 gave after the learned potential's quench.", "known_error": "It was 4% from the measured density (root mean square) in 45 oxide glasses and dense films.", "g_per_cm3": 2.49}, "thermal_conductivity": {"method": "Calculated by the harmonic theory of Allen and Feldman, in r²SCAN+rVV10 without spin, by our plane-wave PAW DFT code. That relaxed the cell's atoms again at its volume, to 0.003 eV/Å, and found its force constants by perturbation theory, at 500 eV and Γ. They were interpolated to 4×4×4 wavevectors, with the long-ranged forces of the Born charges. A mode's diffusivity sums its couplings to the others by the heat flux, and we gave that sum's delta function a Gaussian's standard deviation of 1.5 meV, which is four spacings of the lower half of the modes. The modes have Bose–Einstein statistics, and the structure is frozen at every temperature. Anharmonicity, the long free paths of sound waves, any electrons' heat and a film's interfaces are left out.", "known_error": "It usually reads low, and it failed its check on films. For about 55 bulk oxide glasses at room temperature, it gave a median 0.8 of the measured value, and 0.65 to 1.1 for eight in ten. About a quarter of those were measured as diffusivities, which we multiplied by our own heat capacities. For 19 oxide and nitride films the median was 0.8 too, but that range was 0.5 to 1.6, and it predicted the changes between one laboratory's films no better than assuming none. In–Zn and In–Ga–Zn oxides read 0.45 to 0.75, and no oxide of Hf or Zr could be checked. Other temperatures are nearly unchecked, and the cold values can be much lower still, as Si₃N₄'s was at 100 K.", "at_300_k_w_per_m_k": 0.824, "along_x_y_and_z_at_300_k_w_per_m_k": [0.784, 0.927, 0.759], "by_temperature_w_per_m_k": {"100 K": 0.424, "150 K": 0.58, "200 K": 0.687, "250 K": 0.765, "300 K": 0.824, "400 K": 0.905, "500 K": 0.957, "600 K": 0.992}}, "dielectric_response": {"method": "Perturbation theory in r²SCAN+rVV10 by our DFT code, on a shifted 2×2×2 mesh, with the ions' part from the harmonic modes at Γ. One soft mode can dominate that part in a cell.", "known_error": "These weren't themselves checked against measurements. In 356 oxide cells both constants were a median 2% above those of a method in VASP, whose static constant erred by about 25% against measured oxides. That one was 1.6 to 1.8 times too high for five of nine films with much La or Zr, and only 0.4 to 0.6 of the four highest measured constants, those of Nb₂O₅, SrTa₂O₆, LaLuO₃ and a bismuth borate.", "electronic_dielectric_constant": 2.29, "static_dielectric_constant": 4.65, "mean_born_charges_e": {"Al": 2.79, "O": -1.64, "P": 3.45, "Si": 3.22, "Y": 3.45}}, "run_times": ["r²SCAN+rVV10 relaxation, perturbation theory with a field and Allen–Feldman sums in our DFT code (98 atoms): 449 s on 16 vCPUs (AMD EPYC)."]}